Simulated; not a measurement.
{"formula": "Li6Ho(BO3)3", "space_group": "P2_1/c", "property": "a calculation that gave no result", "of": {"calculation": "the study of a defect", "settings": {"put": "vacancy", "on": "Ho", "light": true}}, "method": {"name": "the study of a defect, for the crystal as relaxed in r²SCAN", "program": "VASP 6.6.1"}, "notes": ["The remaining notes are on the crystal's structure and ground state.", "Ho is calculated as trivalent, with its 4f electrons held in the core, so their moment and levels are left out. Its PAW file is pslibrary's, regenerated with an added f projector that was set by agreement with VASP.", "The gap in r²SCAN is usually too narrow, but the 4f levels that are left out, above all Pr's and Tb's, can really lie inside a wide gap, and make the real one narrower still."], "structure": {"cell": {"a": 7.144, "b": 16.285, "c": 6.611, "beta": 105.28}, "sites": [["Li", "4e", 0.0459, 0.03, 0.1705], ["Li", "4e", 0.0609, 0.7049, 0.0457], ["Li", "4e", 0.1936, 0.5347, 0.0557], ["Li", "4e", 0.2154, 0.2058, 0.8657], ["Li", "4e", 0.3643, 0.0531, 0.9166], ["Li", "4e", 0.4291, 0.0037, 0.3236], ["Ho", "4e", 0.4194, 0.6903, 0.8475], ["B", "4e", 0.0599, 0.6155, 0.6892], ["B", "4e", 0.2147, 0.1213, 0.5001], ["B", "4e", 0.4145, 0.6354, 0.3381], ["O", "4e", 0.0363, 0.0884, 0.4141], ["O", "4e", 0.0782, 0.6987, 0.7292], ["O", "4e", 0.1076, 0.0788, 0.9241], ["O", "4e", 0.2237, 0.5685, 0.7711], ["O", "4e", 0.2409, 0.2032, 0.5581], ["O", "4e", 0.3526, 0.6854, 0.1648], ["O", "4e", 0.3818, 0.0744, 0.5401], ["O", "4e", 0.4104, 0.5525, 0.3238], ["O", "4e", 0.491, 0.674, 0.5289]], "relaxed_in": "r²SCAN", "starting_structure": "a measured one from the Crystallography Open Database"}, "ground_state": {"method": "r²SCAN", "program": "our DFT code", "energy_above_hull_meV_per_atom": 2, "magnetic_order_without_4f_moments": "none"}, "notes_on_the_results": {"notes": ["It was stopped before it finished."]}, "run_times": {"this_calculation": ["Our DFT code, r²SCAN single point (76 atoms, 16 k-points): 13 s on 16 vCPUs (AMD EPYC).", "Our DFT code, r²SCAN DFPT Γ-point phonons, permittivity and Born charges with their ground state (76 atoms, 16 k-points): 1.8 h on 16 vCPUs (AMD EPYC).", "Our DFT code, HSE06 single point (76 atoms, 10 k-points): 3.0 min on 32 vCPUs (AMD EPYC).", "Our DFT code, r²SCAN single point with band energies (76 atoms, 24 k-points, bands at 4 k-points): 19 s on 16 vCPUs (AMD EPYC).", "pydefect, finite-size charge corrections, 68 runs: 2 to 5 s each on 4 vCPUs, summing to 4.0 min."]}}